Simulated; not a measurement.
{"formula": "LaInGe2", "space_group": "P4_2mc", "property": "optical response and colour of a metal", "method": {"name": "r²SCAN", "program": "dft", "known_error": "In our tests on 21 metals, its reflectance near 633 nm missed the measured one by 4 percentage points in the median, but by 19 to 28 in copper, TiN and AuAl₂, and in an earlier test by 38 in VN."}, "notes": ["The spectrum is that of independent particles, without local fields or spin–orbit coupling. The free electrons' damping isn't calculated, but taken as 0.1 eV. The transitions between bands are smeared by 0.1 eV, and their lifetimes, which would smooth peaks and dips, are left out.", "A reflectance is a flat surface's at normal incidence, and the colour is that of its mirror reflection in daylight. They and ε are means over polarisations. The film is free-standing and has that mean ε, and the sunlight is AM1.5G. The sphere is far smaller than the wavelength, and a value for a range is a mean over photon energy. The dip is the lowest clear local minimum from 390 to 750 nm, and its place is only rough.", "r²SCAN misplaces the f levels of La, so the transitions from or to them are unreliable.", "The lowest plasmon is taken as the first energy at which ε₁ rises through zero with an ε₂ under 2, or under 5 if that zero is sharp. The strongest peak of energy loss can lie far higher. Over 8 eV ε₁ often grazes zero, so the plasmon can be many eV wide, and another zero could have counted. Its energy hasn't been tested against measurement."], "values": {"unscreened_plasma_energy_of_free_electrons_eV": 2.74, "least_unscreened_plasma_energy_over_polarisations_eV": 1.46, "polarisation_of_plasmon_and_onset": "across c", "lowest_plasmon_eV": 13.23, "interband_onset_eV": null, "reflectance_percent": {"450 nm": 60, "550 nm": 54, "633 nm": 56, "650 nm": 57}, "permittivity_at_633_nm": {"ε1": 2.1, "ε2": 24}, "dip_in_reflectance": {"wavelength_nm": 510, "reflectance_percent": 53}, "interband_ε2": {"0.5 eV": 54, "0.75 eV": 46, "1 eV": 36, "1.25 eV": 37, "1.5 eV": 31, "2 eV": 24, "3 eV": 21, "5 eV": 9.0}, "colour_CIELAB": {"L*": 79, "a*": 3, "b*": -4, "C*": 5}, "sunlight_absorbed_by_an_opaque_piece_percent": 42, "daylight_through_a_10_nm_film_percent": 19, "width_of_hyperbolic_range_eV": 0.0, "absorption_of_a_small_sphere_in_water_um2_per_um3": {"400 to 700 nm": 10, "700 to 1350 nm": 3.7}, "mean_interband_ε2_from_800_to_2500_nm": 40}, "structure": {"cell": {"a": 4.293, "c": 10.624}, "sites": [["La", "2a", 0, 0, 0], ["In", "2c", 0, 0.5, 0.2316], ["Ge", "2b", 0.5, 0.5, 0.4148], ["Ge", "2c", 0, 0.5, 0.7482]], "relaxed_in": "r²SCAN", "starting_structure": "a calculated one from the Alexandria database"}, "ground_state": {"method": "r²SCAN", "program": "dft", "energy_above_hull_meV_per_atom": 74, "magnetic_order": "none"}, "notes_on_the_results": {"notes": ["The free electrons' plasma energy is 2.74 eV (3.2 across c and 1.5 along c). The plasmon is given for light polarised across c, where the crystal conducts best. That polarisation's ε₁ first rises through zero at 0.46 eV, but with an ε₂ of 79 that is too damped to count as a plasmon. The lowest zero that is sharp, or has little loss, is the plasmon at 13.23 eV.", "For light polarised across c, the ε₂ of the transitions between bands is already over 1 at 0.3 eV, the lowest energy that is looked at, so no onset is given. A clear window, in which it stays under 1 just above the plasmon, is looked for only where the plasmon lies under 5 eV.", "At 633 nm, by axis, ε is −1.9 + 25i across c and 10 + 22i along c. Depending on the polarisation, it reflects 59% across c and 50% along c, a contrast of 8 points by the unrounded values.", "The absorption of a small sphere of it in water has no strong, clear peak between 0.5 and 5 eV, but rises to 56 μm² per μm³ by 5 eV. The sphere's plasmon needs ε₁ near −3.5 and a small ε₂.", "From 1.58 eV to 2.26 eV, ε₁ is negative for one polarisation and positive for another, and that is the widest of several such stretches. But to count as hyperbolic it has to be larger in size than ε₂ in both, and no such range is 0.05 eV wide. Within that stretch it comes nearest at 1.76 eV, where ε is −3.5 + 30i across c and 12 + 23i along c."]}, "run_times": {"this_property": ["r²SCAN single point with independent-particle optics (8 atoms, 294 k-points, 147-point k-mesh for the optics, 132 bands, k·p interpolation between the k-points): 1.8 min on 4 vCPUs (Intel Xeon)."]}}